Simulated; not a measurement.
{"formula": "Gd5Y3O12", "space_group": "I2_12_12_1", "property": "effective masses", "method": {"name": "r²SCAN without spin–orbit coupling or phonons, as the bare bands' conductivity masses, averaged over each edge's carriers at 300 K", "program": "The DFT code and BoltzTraP2 26.3.1", "known_error": "We have no test on magnets or on bands as narrow as its holes', whose masses depend strongly on the functional, and whose real carriers often hop as small polarons."}, "notes": ["A carrier's mass is the harmonic mean over directions.", "The distance to the next band is the least at one k-point, among the states within 0.1 eV of the edge.", "A density-of-states mass is that of one band with both spins which would hold as many carriers.", "Spin–orbit coupling on its heavy atoms can change the masses markedly.", "The moments are held in their order, which a real crystal may have lost at 300 K. Another order, even of nearly the same energy, can halve or double a heavy mass.", "Coordinates of k are in the reciprocal axes of the conventional cell.", "The remaining notes are on the crystal's structure and ground state.", "The gap in r²SCAN is typically 20 to 30% too narrow, by our tests.", "r²SCAN can choose the wrong magnetic order, or give one to a crystal that really has none."], "caution": "The crystal's structure or ground state is in some doubt; see the notes after the results.", "values": {"electron_mass_mₑ": 0.67, "electron_density_of_states_mass_mₑ": 0.46, "effective_density_of_conduction_states_at_300_K_per_cm3": 7.8e+18, "conduction_bottom_at": "Γ", "distance_to_the_next_conduction_band_of_its_spin_eV": 0.47, "distance_to_the_conduction_bottom_of_the_other_spin_eV": 0.04, "hole_mass_mₑ": 7.2, "hole_masses_by_direction_mₑ": {"along b": 6.2, "along c": 7.0, "along a": 8.8}, "hole_density_of_states_mass_mₑ": 7.3, "effective_density_of_valence_states_at_300_K_per_cm3": 4.9e+20, "valence_top_at": "near k = (0.44, 0, 0)", "distance_to_the_next_valence_band_of_its_spin_eV": 0.0, "distance_to_the_valence_top_of_the_other_spin_eV": 0.03}, "structure": {"cell": {"a": 10.723, "b": 10.728, "c": 10.736}, "sites": [["Gd", "4a", 0.0322, 0, 0.25], ["Gd", "4b", 0.25, 0.4686, 0], ["Gd", "4b", 0.25, 0.9676, 0], ["Gd", "4c", 0, 0.25, 0.0316], ["Gd", "4c", 0, 0.25, 0.5331], ["Y", "4a", 0.5329, 0, 0.25], ["Y", "8d", 0.2488, 0.2498, 0.7507], ["O", "8d", 0.1088, 0.3497, 0.8779], ["O", "8d", 0.1113, 0.1528, 0.3788], ["O", "8d", 0.1195, 0.1092, 0.6536], ["O", "8d", 0.1216, 0.3893, 0.1522], ["O", "8d", 0.1518, 0.3792, 0.6122], ["O", "8d", 0.1525, 0.1214, 0.1103]], "relaxed_in": "r²SCAN", "starting_structure": "a calculated one from the Materials Project"}, "ground_state": {"method": "r²SCAN", "program": "dft", "energy_above_hull_meV_per_atom": 0, "magnetic_order": "ferrimagnetic", "kind_of_order_is_decided_in_this_method": false}, "notes_on_the_results": {"notes": ["The remaining notes are on the crystal's structure and ground state.", "The magnetic order is undecided, since the lowest states are too close to rank with confidence."]}, "run_times": {"this_property": ["r²SCAN single point with band energies, 9 runs (40 atoms, 72 k-points, spin-polarised): from 71 s (bands at 1 k-point) to 5.1 min (bands at 160 k-points) on 16 vCPUs (AMD EPYC), summing to 33 min.", "BoltzTraP2, band interpolation and Boltzmann transport (40 atoms, 32 bands, 394 irreducible k-points): 7 s on 4 vCPUs (AMD EPYC).", "Together these used 8.9 vCPU-hours."]}}